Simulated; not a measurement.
{"subject": "Diffusion of one Ir adatom at an A step (with a square microfacet) of Zn(0001)", "series": ["Adatoms at an A step (with a square microfacet) of Zn(0001), in which the adatom changes", "Ir adatoms at an A step (with a square microfacet) of metals' close-packed faces, in which the substrate's metal changes"], "substrate": "The cell has Zn₁₀₈ and one adatom, in 7.78 × 18.63 Å at 90°, and is 25.7 Å high. It was cut from the hcp crystal (a = 2.594 Å in r²SCAN+rVV10, and r²SCAN+rVV10's c/a of 1.881), with close-packed rows along x, and its lowest 54 atoms are held. The slab is the vicinal (1 0 -1 8) face, whose straight steps have no kinks and lie only four or five rows apart. The clean slab was relaxed in each semilocal method, also from one random shake, which found nothing lower by over 0.02 eV. No other reconstruction was tried, whatever the real face does.", "method": {"r²SCAN+rVV10": "Plane-wave PAW in the DFT code, with a cutoff of 570 eV (the middle of a smooth one), 4 × 2 k-points shifted off Γ, Gaussian smearing of 0.15 eV extrapolated to zero, and a dipole correction. Sites and saddles were run without spin, unless a test of each found a lower magnetic state. Each site and saddle is converged to 0.03 eV/Å on DFT's own forces, and each saddle's DFT curvature along its path is negative or nearly zero, unless a doubt says otherwise. Forces had an SCF tolerance of 1e-6 eV an atom, which is looser than the default. Each energy had the default, and the program's search for lower electronic states.", "PBEsol": "Converged in the same way at its own lattice constant (+0.1%), with a cutoff of 420 eV. Its points began at r²SCAN+rVV10's, and it had no search of its own for other sites or paths.", "RPBE": "Converged in the same way at its own lattice constant (+3.2%), with a cutoff of 420 eV. Its points began at r²SCAN+rVV10's, and it had no search of its own for other sites or paths.", "search": "The learned potential PET-MAD-S v1.6.0, corrected to this case's 4 r²SCAN+rVV10 points, proposed the structures. From 18 unlike places it found 1 site and traced 0 paths between sites. Exchange with the surface's atoms isn't covered. Every energy here is DFT's, but which sites a saddle joins, and the stability of each point in other directions, rest on that corrected potential.", "left_out": "The energies have no zero-point or thermal part, and no spin–orbit coupling. The cell is neutral, and the surface has no defects but those named."}, "known_errors": ["Against 5 measured barriers along steps, r²SCAN+rVV10's median error is 35% (0.27 eV), and against 10 measured Ehrlich–Schwoebel barriers it is 0.15 eV (120% of their mean size), with 0.68 eV the worst. PBEsol's are 39% and 136%, and RPBE's 30% and 98%. Always guessing the median measured value would err by 18% and 0.05 eV (44%), so both miss our marks. It was noticed afterwards that one measured descent probably counts from a trap at the step's brink. Counted so, r²SCAN+rVV10's median error falls to 0.10 eV (85%), which still misses. Real steps have kinks, at which descent can be easier. On flat faces, mostly of metals, r²SCAN+rVV10's barriers have a median error of 26% against 87 measurements, which misses our mark of 20%.", "Against 26 measured adsorption energies of metal atoms, nearly all on metals, r²SCAN+rVV10's median error is 26% (0.53 eV; always guessing the measured median gives 15%), and it binds too strongly in 21. That misses our mark of 10%.", "A harder search from other starts, begun on another potential, was made for 7 random cases of this sort (1 slower one had not ended, and may do worse). It changed none of 27 barriers by over 0.03 eV, and 1 more had a value in only one of the searches. Rearranged structures are only met by chance, and it met one over 0.1 eV below the usual search's lowest in none of those cases.", "In 4 random cases at steps, one more layer with a finer k-mesh and more vacuum changed barriers by a mean of 0.02 eV (4% of their mean size) and at most 0.05 eV, and adsorption energies by a mean of 0.01 eV (1% or less of their mean size) and at most 0.01 eV. It changed one case's Ehrlich–Schwoebel barriers by more, from +0.09 to -0.06 eV by a hop, and from -0.07 to -0.16 by exchange. Wider terraces weren't tried. "], "meanings": "An adsorption energy is from the clean slab and the free atom, and is negative where the atom binds. The terrace's hop runs along the step, between the first and second rows behind the edge's own. A barrier for descending counts from the lowest site at the brink, or from the terrace's if the brink has none. An Ehrlich–Schwoebel barrier is the descent's saddle less that of the terrace's hop. In an exchange the adatom takes the place of an atom of the edge, and pushes it out to the step's foot. Exchange on the terrace and along the foot isn't covered, though on some (100) faces it is the terrace's easier move.", "energies_eV": {"adsorption energy in the rearranged structure": {"r²SCAN+rVV10": -8.027, "PBEsol": -8.728, "RPBE": -6.992}}, "not_found": ["r²SCAN+rVV10 has no barrier for hopping on the terrace, as its search found no stable site or no path for that.", "r²SCAN+rVV10 has no barrier for hopping along the step's foot, as its search found no stable site or no path for that.", "r²SCAN+rVV10 has no barrier for descending by a hop, as its search found no stable site or no path for that."], "agreement_between_methods": ["They agree on the sign of each energy that more than one of them gives."], "sites_and_saddles_in_r²SCAN+rVV10": {"rearranged structure": {"nearest_neighbours_A": "1 Zn at 2.51, 2 Zn at 2.58, 1 Zn at 2.59, 2 Zn at 2.62, 2 Zn at 2.67, 1 Zn at 2.69, 1 Zn at 2.70, 1 Zn at 2.73", "distance_beyond_the_edge's_row_A": 1.67, "height_over_the_edge's_row_A": -2.24, "most_displaced_atom_of_the_slab": "Zn, by 2.28 Å, with its neighbours 1 Zn at 2.47, 1 Zn at 2.50, 1 Ir at 2.51, 1 Zn at 2.56, 1 Zn at 2.65 Å", "adatom's_Bader_charge_e": -1.1, "adatom's_Hirshfeld_moment_muB": 0.0, "change_in_the_work_function_eV": -0.04, "atoms_around_the_adatom_A": "Ir 0.00 0.00 0.00; Zn -1.35 -0.07 2.12; Zn 2.57 -0.02 0.20; Zn 1.27 2.12 0.76; Zn 1.31 -2.15 -0.63; Zn -1.30 2.16 0.69; Zn -1.34 -2.18 -0.57; Zn 1.30 1.28 -1.94; Zn -1.30 1.28 -1.95; Zn -2.69 0.00 -0.06; Zn 0.05 -2.10 1.70; Zn -0.02 -0.90 -2.58; Zn -0.01 3.49 -1.47; Zn 2.59 -0.89 -2.66; Zn 2.62 -2.21 1.75; Zn -2.62 -0.90 -2.68; Zn -2.64 -2.17 2.04"}}, "clean_surface": {"work_function_eV": {"r²SCAN+rVV10": 4.3, "PBEsol": 4.27, "RPBE": 3.96}}, "free_atom": {"moment_muB": {"r²SCAN+rVV10": 3.0, "PBEsol": 3.0, "RPBE": 3.0}}, "run_times": ["r²SCAN+rVV10 relaxation of a bulk metal in the DFT code (2 atoms): 10 s on 8 vCPUs (AMD EPYC).", "r²SCAN+rVV10 relaxation of a clean slab (108 atoms): 30 s on one H100.", "search for sites and paths on the learned potential PET-MAD-S v1.6.0 (109 atoms): 267 s on 8 vCPUs (Intel Xeon).", "r²SCAN+rVV10 single points that steer the search in the DFT code, 2 runs (109 atoms): 12 to 17 s each on one H100.", "search for sites and paths on the learned potential PET-MAD-S v1.6.0, corrected to the DFT points so far, 3 runs (109 atoms): 44 to 168 s each on 8 vCPUs (AMD EPYC).", "r²SCAN+rVV10 points that settle a minimum, and its search for lower states, in the DFT code (109 atoms): 61 s on one H100.", "r²SCAN+rVV10 single point of a clean slab, with the search for lower states, in the DFT code (108 atoms): 45 s on one H100.", "r²SCAN+rVV10 states of a free atom in the DFT code (1 atoms): 242 s on 8 vCPUs (AMD EPYC).", "PBEsol relaxation of a bulk metal in the DFT code (2 atoms): 8 s on 8 vCPUs (AMD EPYC).", "PBEsol relaxation of a clean slab, 2 runs (108 atoms): 9 to 20 s each on one H100.", "PBEsol single point of a clean slab, with the search for lower states, in the DFT code (108 atoms): 20 s on one H100.", "PBEsol states of a free atom in the DFT code (1 atoms): 30 s on 8 vCPUs (AMD EPYC).", "PBEsol points that settle a minimum, and its search for lower states, in the DFT code (109 atoms): 37 s on one H100.", "RPBE relaxation of a bulk metal in the DFT code (2 atoms): 8 s on 8 vCPUs (AMD EPYC).", "RPBE relaxation of a clean slab, 2 runs (108 atoms): 11 to 21 s each on one H100.", "RPBE single point of a clean slab, with the search for lower states, in the DFT code (108 atoms): 20 s on one H100.", "RPBE states of a free atom in the DFT code (1 atoms): 49 s on 8 vCPUs (AMD EPYC).", "RPBE points that settle a minimum, and its search for lower states, in the DFT code (109 atoms): 40 s on one H100."]}